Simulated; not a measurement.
{"formula": "RaHCl3", "space_group": "P2_1/c", "property": "electric field gradients and quadrupole couplings", "method": {"name": "r²SCAN+rVV10", "program": "dft", "known_error": "In our tests on 74 crystals, 83 quadrupole couplings of various elements lay typically 10% from the measured ones, and within 25% four times in five, though small ones can be far off."}, "notes": ["The gradients are for atoms at rest. Vzz is the tensor's principal value of largest size. A coupling is the size of eQVzz/h, for the isotope's tabulated quadrupole moment Q (Stone, IAEA, INDC(NDS)-0833, 2021). A site's number counts its element's sites in the structure's order.", "We haven't compared a gradient at Ra with measurement, so the known error doesn't cover it.", "Our tests had no ²H.", "The values leave out spin–orbit coupling.", "The remaining notes are on the crystal's structure and ground state.", "Nearly all the compounds of Ra from which the hull is built are copies of like elements' compounds, so a missing competing phase is likelier than usual.", "The gap of a halide in r²SCAN+rVV10 is typically 25 to 35% too narrow, by our tests."], "caution": "Some of these results are doubtful; see the notes after them.", "structure": {"cell": {"a": 6.84, "b": 8.602, "c": 11.217, "beta": 124.33}, "sites": [["Ra", "4e", 0.1674, 0.1234, 0.2396], ["H", "4e", 0.2697, 0.5646, 0.1084], ["Cl", "4e", 0.1143, 0.1673, 0.9453], ["Cl", "4e", 0.2893, 0.6564, 0.9671], ["Cl", "4e", 0.3236, 0.5058, 0.2388]], "relaxed_in": "r²SCAN+rVV10", "starting_structure": "a guess, made by putting other elements into another crystal's structure, with its cell estimated from like compounds, by learned potentials and a fit to DFT's volumes"}, "values": {"sites": {"Ra": {"Vzz_1e21_V_per_m2": -19.6, "asymmetry": 0.82}, "H": {"Vzz_1e21_V_per_m2": 1.11, "asymmetry": 0.06, "isotope": "2H", "quadrupole_coupling_size_MHz": 0.077, "highest_NQR_line_MHz": 0.059}, "Cl1": {"Vzz_1e21_V_per_m2": -2.62, "asymmetry": 0.38, "Vzz_axis": "at 90° to its shortest bond (to Ra)", "isotope": "35Cl", "quadrupole_coupling_size_MHz": 5.17, "highest_NQR_line_MHz": 2.65}, "Cl2": {"Vzz_1e21_V_per_m2": 5.38, "asymmetry": 0.18, "Vzz_axis": "towards a neighbouring H", "isotope": "35Cl", "quadrupole_coupling_size_MHz": 10.6, "highest_NQR_line_MHz": 5.35}, "Cl3": {"Vzz_1e21_V_per_m2": 20.7, "asymmetry": 0.09, "Vzz_axis": "towards a neighbouring H", "isotope": "35Cl", "quadrupole_coupling_size_MHz": 40.8, "highest_NQR_line_MHz": 20.4}}}, "ground_state": {"method": "r²SCAN+rVV10", "program": "dft", "energy_above_hull_meV_per_atom": 43, "magnetic_order": "none"}, "notes_on_the_results": {"notes": ["By Löwdin's projections, Cl1's p orbital along the axis of Vzz holds 1.88 electrons, and the two across it 1.82 each on average; Cl2's p orbital along the axis of Vzz holds 1.75 electrons, and the two across it 1.86 each on average; Cl3's p orbital along the axis of Vzz holds 1.49 electrons, and the two across it 1.91 each on average. These counts move charge from anions to cations, so they compare only between sites with like neighbours, and to about 0.03 electron. In our tests such counts followed large changes of a gradient, but not always those of about 10%.", "Where the asymmetry is near 1, Vzz's sign and axis say little.", "The remaining notes are on the crystal's structure and ground state.", "Started from a learned potential's guess instead, DFT relaxes the crystal into another form, with space group Cmce and 26.62 Å³ per atom, which is 15 meV per atom lower, and which the energy above the hull doesn't count."]}, "run_times": {"this_property": ["r²SCAN+rVV10 single point with electric field gradients (20 atoms, 72 k-points): 19 s on 16 vCPUs (Intel Xeon).", "r²SCAN+rVV10 single point (20 atoms, 72 k-points): 25 s on 16 vCPUs (Intel Xeon).", "Together these used 12 vCPU-minutes."]}}